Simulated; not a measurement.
{"formula": "Ca3UPu2N6", "space_group": "C2/m", "property": "band gap", "method": {"name": "HSE06, without phonons or spin–orbit coupling", "program": "The DFT code, with its own PAW data", "known_error": "We have no test on such magnets, and in our tests on four magnetic dioxides of actinides HSE06 missed the measured gap by 0.3 eV on average."}, "notes": ["HSE06 with spin–orbit coupling isn't set up here for magnets.", "Spin–orbit coupling, which is left out, splits a partly filled f shell, and may change this gap markedly.", "The remaining notes are on the crystal's structure and ground state.", "A partly filled 5f shell has several states in r²SCAN, and a calculation can end in one that is up to 0.1 eV per atom above the lowest, with another gap and another ranking of the magnetic orders. In our tests, r²SCAN's volumes for metals with moments on uranium, plutonium or americium ran from 6% too small to 15% too large. In our tests against measurement, r²SCAN bound U₂N₃ too strongly, by 0.12 to 0.15 eV per atom, though it had UN's formation energy right.", "The ground state's moments on uranium and plutonium are the spins alone, without the orbital moments that spin–orbit coupling brings. The real moments on uranium and plutonium, and their order, may be quite different, and in many such metals they vanish.", "r²SCAN can give a metal moments that are too large, or that the real one lacks, and can choose the wrong order."], "caution": "The crystal's structure or ground state is in some doubt; see the notes after the results.", "values": {"band_gap_eV": 0.83, "gap_type": null, "least_direct_gap_eV": null, "band_gap_with_spin_orbit_eV": null}, "structure": {"cell": {"a": 6.081, "b": 10.555, "c": 6.045, "beta": 109.81}, "sites": [["Ca", "2a", 0, 0, 0], ["Ca", "4g", 0, 0.3342, 0], ["U", "2d", 0, 0.5, 0.5], ["Pu", "4h", 0, 0.1672, 0.5], ["N", "4i", 0.2507, 0, 0.7151], ["N", "8j", 0.2319, 0.3413, 0.7209]], "relaxed_in": "r²SCAN", "starting_structure": "a calculated one from the Alexandria database"}, "ground_state": {"method": "r²SCAN", "program": "dft", "energy_above_hull_meV_per_atom": 11, "band_gap_eV": 0.0, "band_gap_with_spin_orbit_eV": 0.0, "magnetic_order": "ferromagnetic", "kind_of_order_is_decided_in_this_method": false}, "notes_on_the_results": {"notes": ["By itself the majority spin has a gap of 0.83 eV, and the minority spin one of 2.84.", "The band edges were sought over the whole zone, but the least direct gap wasn't.", "HSE06's state is the lowest that the DFT code found in a search among other orbitals, spin states and valences, in the ground state's cell and magnetic order.", "It lies 10 meV per atom below the state that HSE06 reaches without a search, which over the whole zone has no gap, or one under 0.05 eV.", "Atoms of Pu whose moments are alike in size in r²SCAN, at about 4.01 μB, have from 4.00 to 4.48 μB in it.", "Its electrons have less symmetry than the structure, which wasn't relaxed in that state.", "A distortion would probably widen the gap.", "The search can miss a lower state, and doesn't try orders of the charges or orbitals that need a larger cell.", "The gap is from a k-mesh of 100 points, and changes by under 1% on one of 294.", "The structure was relaxed as a metal's, since r²SCAN leaves it no gap.", "The remaining notes are on the crystal's structure and ground state.", "The magnetic order is undecided, since an order that lay near or below parallel spins in rougher runs has no final run on this structure.", "A distortion to a lower symmetry strains the crystal by up to 0.4% and shifts atoms by up to 0.03 Å, which is averaged out in the structure that is given.", "DFT can miss strong correlation in the 5f bands of uranium and plutonium, so the real states at the Fermi level may be quite different.", "Spin–orbit coupling takes the ground state's density of states at the Fermi level from 0.26 to 0.34 per eV per atom."]}, "run_times": {"this_property": ["HSE06 single point (12 atoms, 100 k-points, spin-polarised): 5.0 min on 16 vCPUs (Intel Xeon).", "HSE06 search for a lower state of the electrons (12 atoms, 100 k-points, spin-polarised): 39 min on 16 vCPUs (Intel Xeon).", "HSE06 single point with a search for the band edges (12 atoms, 100 k-points, spin-polarised): 3.7 min on 16 vCPUs (Intel Xeon).", "HSE06 single point with a search for the band edges, on a denser k-mesh (12 atoms, 294 k-points, spin-polarised): 9.4 min on 16 vCPUs (Intel Xeon).", "HSE06 single point, repeated for the band edges of the state without a search (12 atoms, 100 k-points, spin-polarised): 2.0 min on 16 vCPUs (Intel Xeon).", "HSE06 single point for the band edges of the state without a search (12 atoms, 100 k-points, spin-polarised): 51 s on 16 vCPUs (Intel Xeon).", "Together these used 16 vCPU-hours."]}}